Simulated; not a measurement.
{"formula": "Y8NTe4S3", "space_group": "R-3m", "property": "relaxed structure and formation energy", "method": {"name": "r²SCAN", "program": "dft", "known_error": "On compounds other than oxides and halides in our tests, it missed measured formation enthalpies by 0.06 eV per atom and volumes by 1.6% on average. Its competing phases and elements may have used any of our builds. Put on one zero, their energies agreed within 0.13 meV per atom in nine of ten, but about one magnetic run in fifty ended in another state."}, "notes": ["A learned potential took the relaxation's first steps, and DFT finished it. No distortion of lower symmetry was looked for, except any that an order of spins or orbitals brings, so the crystal may be unstable against one.", "The values with spin–orbit coupling rest on a further run, with no atom moved. All the others leave it out.", "The hull is built from a list of measured and predicted phases of these elements, in the same method. Most of those were relaxed by a learned potential and then loosely by DFT, which in a few left the potential's cell as it was.", "In our tests the cohesive energies of 22 transition metals missed by 0.4 eV per atom on average, and a compound carries its elements' errors in proportion.", "The states at the Fermi level are averaged over about 0.1 eV.", "A label such as Y1 counts that element's sites, in the structure's order.", "Our list of phases has no other structure of this formula, so none was compared."], "structure": {"cell": {"a": 8.024, "c": 20.781}, "sites": [["Y", "6c", 0, 0, 0.2653], ["Y", "18h", 0.1535, 0.8465, 0.0646], ["N", "3a", 0, 0, 0], ["Te", "3b", 0, 0, 0.5], ["Te", "9d", 0.5, 0, 0.5], ["S", "9e", 0.5, 0, 0]], "relaxed_in": "r²SCAN", "before_relaxation": {"source": "a calculated one from the Alexandria database", "space_group": "R-3m", "cell": {"a": 8.041, "c": 20.83}, "sites": [["Y", "6c", 0, 0, 0.2654], ["Y", "18h", 0.1538, 0.8462, 0.0647], ["N", "3a", 0, 0, 0], ["Te", "3b", 0, 0, 0.5], ["Te", "9d", 0.5, 0, 0.5], ["S", "9e", 0.5, 0, 0]]}}, "values": {"formation_energy_eV_per_atom": -1.824, "energy_above_hull_meV_per_atom": 75, "cohesive_energy_eV_per_atom": 5.3, "band_gap_eV": 0.0, "states_at_fermi_level_per_eV_per_atom": 0.26, "unenhanced_sommerfeld_coefficient_mJ_per_K2_per_mol_of_atoms": 0.62, "density_g_per_cm3": 5.73, "volume_Å3_per_atom": 24.14, "magnetic_order": "none", "formation_energy_with_spin_orbit_eV_per_atom": -1.819, "band_gap_with_spin_orbit_eV": 0.0, "states_at_fermi_level_with_spin_orbit_per_eV_per_atom": 0.26, "dimensions_of_bonding": 3, "is_polar": false, "nearest_neighbours_Å": {"Y–N": 2.52, "Y–S": 2.71, "Y–Te": 3.08}, "neighbours": {"Y1": "3 S at 2.71 Å and 3 Te at 3.09 Å [YS₃Te₃ octahedron, angles 81 to 95°]", "Y2": "1 N at 2.52 Å, 2 S at 2.76 Å, 3 Te (2 at 3.08 and 1 at 3.28 Å) and 5 Y (2 at 3.43, 2 at 3.69 and 1 at 3.72 Å) [YNS₂Te₃ octahedron, angles 78 to 99°]", "N": "6 Y at 2.52 Å", "Te1": "6 Y at 3.28 Å", "Te2": "6 Y (4 at 3.08 and 2 at 3.09 Å)", "S": "6 Y (2 at 2.71 and 4 at 2.76 Å)"}, "lowest_mixture_of_other_formulas": [{"formula": "Y2TeS", "space_group": "P6_3/mmc", "share_of_atoms": 0.75, "formation_energy_eV_per_atom": -1.946, "structure_is_by_analogy": true}, {"formula": "YN", "space_group": "Fm-3m", "share_of_atoms": 0.125, "formation_energy_eV_per_atom": -1.959, "structure_is_from": "the Materials Project"}, {"formula": "YTe", "space_group": "P6_3/mmc", "share_of_atoms": 0.125, "formation_energy_eV_per_atom": -1.555, "structure_is_by_analogy": true}], "energy_above_that_mixture_meV_per_atom": 75}, "notes_on_the_results": {"notes": ["Through its 3 Te and 3 S, Y1 shares edges with 12 Y, and corners with 6 Y (Y–S/Te–Y 180°). Through its 1 N, 3 Te and 2 S, Y2 shares edges with 12 Y, and corners with 6 Y (Y–N/S/Te–Y 180°).", "The formation energy is relative to hcp Y (ferromagnetic in r²SCAN, unlike the real metal; the moments lower that metal by about 40 meV per Y atom), N₂ molecules, trigonal Te and orthorhombic S₈.", "The YTe in the mixture lies 36 meV per atom below a measured form, which is in space group Fm-3m (COD 9008769).", "No lower state came from starting with parallel spins."]}, "run_times": {"relaxation_and_ground_state": ["The learned potential PET-MAD, first guess at the structure, which DFT may not use (16 atoms): 10 s on 4 vCPUs (AMD EPYC).", "r²SCAN single point, 2 runs (16 atoms): 15 s (108 k-points, light settings) and 16 s (3×3×3 k-mesh, spin-polarised) on 4 vCPUs (AMD EPYC).", "r²SCAN single point, 3 runs (16 atoms): from 8 s (108 k-points, spin-polarised, light settings) to 20 s (700 k-points) on 16 vCPUs (AMD EPYC), summing to 38 s.", "r²SCAN relaxation (16 atoms, 100 k-points, 4 steps): 10 s on 16 vCPUs (AMD EPYC).", "r²SCAN single point with band energies (16 atoms, 5×5×5 k-mesh, bands at 65 k-points): 15 s on 16 vCPUs (AMD EPYC).", "r²SCAN single point with density of states (16 atoms, 4×4×4 k-mesh, 8×8×8 k-mesh for the density of states): 11 s on 16 vCPUs (AMD EPYC).", "r²SCAN+SOC single point with density of states (16 atoms, 4×4×4 k-mesh, 8×8×8 k-mesh for the density of states): 38 s on 16 vCPUs (AMD EPYC).", "Together these used 33 vCPU-minutes."]}}